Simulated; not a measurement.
{"formula": "CaS", "space_group": "Fm-3m", "property": "the optical frequencies, with the atoms that move in each", "method": {"name": "lattice dynamics at Γ, starting from the crystal as relaxed in RPBE", "program": "our DFT code", "run_in": "RPBE", "as_run": ["Our DFT code calculated the vibrations at Γ by perturbation theory in RPBE, for the relaxed crystal."], "in_general": "The harmonic frequencies at the zone centre of the primitive cell are calculated in the ground state's own method and magnetic order, for a metal or an insulator. They leave out the longitudinal shift, anharmonicity and the rest of the zone, so they can't show that a crystal is stable. Against 15 or more crystals' measurements, r²SCAN's and HSE06's highest frequency was typically 2 or 3% off, more if soft. Our DFT code gives the force constants, or VASP the forces on displaced atoms, from which our own scripts take them. The scripts impose the crystal's symmetry and the acoustic sum rule, and find the modes."}, "notes": ["Our DFT code calculated the vibrations at Γ by perturbation theory in RPBE, for the relaxed crystal."], "structure": {"cell": {"a": 5.787}, "sites": [["Ca", "4a", 0, 0, 0], ["S", "4b", 0.5, 0.5, 0.5]], "relaxed_in": "RPBE", "starting_structure": "a measured one from the Crystallography Open Database"}, "values": {"lowest_optical_vibration_at_Γ_in_cm⁻¹": 199, "highest_vibration_at_Γ_without_the_longitudinal_shift_in_cm⁻¹": 199}, "notes_on_the_results": {"notes": ["Optical vibrations at Γ in cm⁻¹: 199 (×3). Its kinetic energy is 56% S and 44% Ca. In a polar crystal these are the transverse frequencies.", "Each element's frequency in cm⁻¹, if one of its atoms moved in every primitive cell, all in step, with the other atoms held, as a root mean square over sites and directions: Ca 133 and S 148. The root mean square of all the frequencies at Γ, with the three acoustic ones as zero, is 141 cm⁻¹."]}, "run_times": {"this_calculation": ["Our DFT code, RPBE DFPT Γ-point phonons with their ground state (2 atoms, 6×6×6 k-mesh): 1 s on 4 vCPUs (AMD EPYC)."]}}